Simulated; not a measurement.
{"formula": "AgCoF6", "space_group": "P-1", "property": "electric field gradients and quadrupole couplings", "method": {"name": "r²SCAN+U+rVV10 (U = 2.3 eV on Co)", "program": "dft", "known_error": "In our tests on 74 crystals, none a known magnet or with a U, 83 quadrupole couplings lay typically 10% from the measured ones, but small ones can be far off, and in four salts with nearly degenerate d orbitals Fe's Mössbauer splittings were mostly 1.6 to 3 times too large."}, "notes": ["The gradients are for atoms at rest. Vzz is the tensor's principal value of largest size. A coupling is the size of eQVzz/h, for the isotope's tabulated quadrupole moment Q (Stone, IAEA, INDC(NDS)-0833, 2021). A site's number counts its element's sites in the structure's order.", "The gradients are those of the magnetic state, whose order, uneven filling of the orbitals or slight distortion can give a site a gradient or an asymmetry that the structure's symmetry forbids. Where it makes a site's atoms differ, the largest is given. An NQR line leaves out the hyperfine field of that order, which would split it.", "The remaining notes are on the crystal's structure and ground state.", "In our tests on five chlorides and bromides, the gap in r²SCAN with a U was up to 1.5 eV too narrow. We have tested no fluoride, whose gap may be several eV too narrow.", "r²SCAN+U+rVV10 can choose the wrong magnetic order, or give one to a crystal that really has none."], "caution": "The crystal's structure or ground state is in some doubt; see the notes after the results.", "structure": {"cell": {"a": 4.846, "b": 4.898, "c": 5.343, "alpha": 64.71, "beta": 89.09, "gamma": 63.6}, "sites": [["Ag", "1a", 0, 0, 0], ["Co", "1f", 0.5, 0, 0.5], ["F", "2i", 0.1056, 0.1456, 0.2536], ["F", "2i", 0.2424, 0.1749, 0.7477], ["F", "2i", 0.456, 0.4161, 0.2861]], "relaxed_in": "r²SCAN+U+rVV10 (U = 2.3 eV on Co)", "starting_structure": "a calculated one, made by putting other elements into a structure from the Materials Project or the Crystallography Open Database and relaxing it with the learned potential PET-OMat"}, "values": {"sites": {"Ag": {"Vzz_1e21_V_per_m2": -29.8, "asymmetry": 0.01}, "Co": {"Vzz_1e21_V_per_m2": 7.36, "asymmetry": 0.05, "Vzz_axis": "towards a neighbouring F", "isotope": "59Co", "quadrupole_coupling_size_MHz": 74.7, "highest_NQR_line_MHz": 16.0}, "F1": {"Vzz_1e21_V_per_m2": 21.3, "asymmetry": 0.3}, "F2": {"Vzz_1e21_V_per_m2": 20.7, "asymmetry": 0.33}, "F3": {"Vzz_1e21_V_per_m2": 8.43, "asymmetry": 0.16}}}, "ground_state": {"method": "r²SCAN+U+rVV10", "program": "dft", "energy_above_hull_meV_per_atom": 14, "magnetic_order": "antiferromagnetic"}, "notes_on_the_results": {"notes": ["By Löwdin's projections, Co's d orbitals hold 6.73 electrons, and dxy + dx²−y² − (dxz + dyz)/2 − dz² is +0.65, with z along the axis of Vzz. These counts move charge from anions to cations, so they compare only between sites with like neighbours, and to about 0.03 electron. A positive imbalance makes Vzz more positive, but uneven p orbitals, which aren't counted, often outweigh it.", "The remaining notes are on the crystal's structure and ground state.", "The electrons with a U may settle in several states, and this is the lowest that a search found in this cell."]}, "run_times": {"this_property": ["r²SCAN+U+rVV10 single point with electric field gradients (16 atoms, 216 k-points, spin-polarised): 55 s on 16 vCPUs (AMD EPYC).", "r²SCAN+U+rVV10 single point (16 atoms, 216 k-points, spin-polarised): 44 s on 16 vCPUs (AMD EPYC).", "Together these used 26 vCPU-minutes."]}}